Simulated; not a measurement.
{"series": "recombinative desorption, as the site changes (reaction: I* + H* → HI(g); crystal: Si; face: (110); cover of the other sites: H; site's atoms: Ge and Ge)", "what_changes": "the site", "about": "These values are gathered from the members' own records, and the series may have further members that aren't given here. A pair of members is compared in the methods that have both. The methods disagree on it if two put it in opposite orders, each by more than any stated margin, and it's otherwise too close to tell if one is within that margin. Signs are counted likewise. A percentage is null where the mean size is within the margin. Agreement between methods doesn't show that they're right.", "quantities": [{"quantity": "the largest rise on the whole way from the reactants to the products, any desorption included, in eV", "methods_and_checks": [{"for": ["at two bonded surface atoms (Ge–I and Ge–H)"], "about": "Plane-wave PAW DFT on slabs in the DFT code, with no zero-point terms. A learned potential proposed the structures, r²SCAN+rVV10 converged them, and any other method is a single point on those. This sort of step missed our check against measurements. Against 6 measured barriers to the desorption of H₂ from Si, Ge and diamond, and of HCl and HBr from Ge, with zero-point terms added and the lowest of our mechanisms for each, r²SCAN+rVV10 was off by 0.33 eV on average (15% of their mean size), and too high in 4. On the same structures the error was 0.34 eV (15%) in HSE06-D3(BJ), 0.43 eV (19%) in rev-vdW-DF2, 0.49 eV (21%) in RPBE. Of 8 differences over 0.3 eV between those cases, r²SCAN+rVV10 had the right sign in 8, and was off by 0.63 eV (39%) on average. Most of the references rest on desorption peaks with an assumed prefactor, and are uncertain by about 15%. The largest misses, on diamond, are each for one mechanism. RPBE has no dispersion term, so can put a state that dispersion binds, as it does a large adsorbed molecule, far too high. The methods' agreement is therefore also counted without it. A value “on a cluster” is a hybrid's on the slab, corrected to the named method on a cluster that is cut from it, and so isn't independent of that hybrid's."}, {"for": ["at two top atoms that face each other across a trough (Ge–I and Ge–H)"], "about": "Plane-wave PAW DFT on slabs in the DFT code, with no zero-point terms. A learned potential proposed the structures, r²SCAN+rVV10 converged them, and any other method is a single point on those. This sort of step missed our check against measurements. Against 6 measured barriers to the desorption of H₂ from Si, Ge and diamond, and of HCl and HBr from Ge, with zero-point terms added and the lowest of our mechanisms for each, r²SCAN+rVV10 was off by 0.33 eV on average (15% of their mean size), and too high in 4. On the same structures the error was 0.34 eV (15%) in HSE06-D3(BJ), 0.43 eV (19%) in rev-vdW-DF2, 0.49 eV (21%) in RPBE. Of 8 differences over 0.3 eV between those cases, r²SCAN+rVV10 had the right sign in 8, and was off by 0.63 eV (39%) on average. Most of the references rest on desorption peaks with an assumed prefactor, and are uncertain by about 15%. The largest misses, on diamond, are each for one mechanism. RPBE has no dispersion term, so can put a state that dispersion binds, as it does a large adsorbed molecule, far too high. The methods' agreement is therefore also counted without it."}], "members": [{"member": "at two bonded surface atoms (Ge–I and Ge–H)", "r²SCAN+rVV10": 2.45, "CCSD(T) on a cluster": 2.56, "HSE06-D3(BJ)": 2.56, "rev-vdW-DF2": 2.1, "RPBE": 1.74, "ωB97M-V on a cluster": 2.57}, {"member": "at two top atoms that face each other across a trough (Ge–I and Ge–H)", "note": "No saddle was found.", "r²SCAN+rVV10": 2.66, "HSE06-D3(BJ)": 2.83, "rev-vdW-DF2": 2.53, "RPBE": 2.0}], "agreement": {"margin": 0.03, "all methods but CCSD(T) on a cluster and RPBE and ωB97M-V on a cluster": {"on_each_member's_sign": {"agree": 2, "disagree": 0}, "on_each_pair's_order": {"agree": 1, "disagree": 0}}, "all methods": {"on_each_member's_sign": {"agree": 2, "disagree": 0}, "on_each_pair's_order": {"agree": 1, "disagree": 0}}, "HSE06-D3(BJ) against r²SCAN+rVV10": {"on_each_member's_sign": {"agree": 2, "disagree": 0}, "on_each_pair's_order": {"agree": 1, "disagree": 0}, "mean_difference": 0.14, "mean_absolute_difference_as_percent_of_the_mean_size": 5.5, "mean_absolute_difference_in_changes_between_members_as_percent_of_their_mean_size": 28.6}, "rev-vdW-DF2 against r²SCAN+rVV10": {"on_each_member's_sign": {"agree": 2, "disagree": 0}, "on_each_pair's_order": {"agree": 1, "disagree": 0}, "mean_difference": -0.24, "mean_absolute_difference_as_percent_of_the_mean_size": 9.4, "mean_absolute_difference_in_changes_between_members_as_percent_of_their_mean_size": 104.8}, "RPBE against r²SCAN+rVV10": {"on_each_member's_sign": {"agree": 2, "disagree": 0}, "on_each_pair's_order": {"agree": 1, "disagree": 0}, "mean_difference": -0.685, "mean_absolute_difference_as_percent_of_the_mean_size": 26.8, "mean_absolute_difference_in_changes_between_members_as_percent_of_their_mean_size": 23.8}}}, {"quantity": "the reaction energy, in eV", "methods_and_checks": [{"for": ["at two bonded surface atoms (Ge–I and Ge–H)"], "about": "Plane-wave PAW DFT on slabs in the DFT code, with no zero-point terms. A learned potential proposed the structures, r²SCAN+rVV10 converged them, and any other method is a single point on those. This sort of step missed our check against measurements. Against 6 measured barriers to the desorption of H₂ from Si, Ge and diamond, and of HCl and HBr from Ge, with zero-point terms added and the lowest of our mechanisms for each, r²SCAN+rVV10 was off by 0.33 eV on average (15% of their mean size), and too high in 4. On the same structures the error was 0.34 eV (15%) in HSE06-D3(BJ), 0.43 eV (19%) in rev-vdW-DF2, 0.49 eV (21%) in RPBE. Of 8 differences over 0.3 eV between those cases, r²SCAN+rVV10 had the right sign in 8, and was off by 0.63 eV (39%) on average. Most of the references rest on desorption peaks with an assumed prefactor, and are uncertain by about 15%. The largest misses, on diamond, are each for one mechanism. RPBE has no dispersion term, so can put a state that dispersion binds, as it does a large adsorbed molecule, far too high. The methods' agreement is therefore also counted without it. A value “on a cluster” is a hybrid's on the slab, corrected to the named method on a cluster that is cut from it, and so isn't independent of that hybrid's."}, {"for": ["at two top atoms that face each other across a trough (Ge–I and Ge–H)"], "about": "Plane-wave PAW DFT on slabs in the DFT code, with no zero-point terms. A learned potential proposed the structures, r²SCAN+rVV10 converged them, and any other method is a single point on those. This sort of step missed our check against measurements. Against 6 measured barriers to the desorption of H₂ from Si, Ge and diamond, and of HCl and HBr from Ge, with zero-point terms added and the lowest of our mechanisms for each, r²SCAN+rVV10 was off by 0.33 eV on average (15% of their mean size), and too high in 4. On the same structures the error was 0.34 eV (15%) in HSE06-D3(BJ), 0.43 eV (19%) in rev-vdW-DF2, 0.49 eV (21%) in RPBE. Of 8 differences over 0.3 eV between those cases, r²SCAN+rVV10 had the right sign in 8, and was off by 0.63 eV (39%) on average. Most of the references rest on desorption peaks with an assumed prefactor, and are uncertain by about 15%. The largest misses, on diamond, are each for one mechanism. RPBE has no dispersion term, so can put a state that dispersion binds, as it does a large adsorbed molecule, far too high. The methods' agreement is therefore also counted without it."}], "members": [{"member": "at two bonded surface atoms (Ge–I and Ge–H)", "r²SCAN+rVV10": 2.45, "CCSD(T) on a cluster": 2.56, "HSE06-D3(BJ)": 2.56, "rev-vdW-DF2": 2.1, "RPBE": 1.59, "ωB97M-V on a cluster": 2.57}, {"member": "at two top atoms that face each other across a trough (Ge–I and Ge–H)", "r²SCAN+rVV10": 2.66, "HSE06-D3(BJ)": 2.83, "rev-vdW-DF2": 2.53, "RPBE": 2.0}], "agreement": {"margin": 0.03, "all methods but CCSD(T) on a cluster and RPBE and ωB97M-V on a cluster": {"on_each_member's_sign": {"agree": 2, "disagree": 0}, "on_each_pair's_order": {"agree": 1, "disagree": 0}}, "all methods": {"on_each_member's_sign": {"agree": 2, "disagree": 0}, "on_each_pair's_order": {"agree": 1, "disagree": 0}}, "HSE06-D3(BJ) against r²SCAN+rVV10": {"on_each_member's_sign": {"agree": 2, "disagree": 0}, "on_each_pair's_order": {"agree": 1, "disagree": 0}, "mean_difference": 0.14, "mean_absolute_difference_as_percent_of_the_mean_size": 5.5, "mean_absolute_difference_in_changes_between_members_as_percent_of_their_mean_size": 28.6}, "rev-vdW-DF2 against r²SCAN+rVV10": {"on_each_member's_sign": {"agree": 2, "disagree": 0}, "on_each_pair's_order": {"agree": 1, "disagree": 0}, "mean_difference": -0.24, "mean_absolute_difference_as_percent_of_the_mean_size": 9.4, "mean_absolute_difference_in_changes_between_members_as_percent_of_their_mean_size": 104.8}, "RPBE against r²SCAN+rVV10": {"on_each_member's_sign": {"agree": 2, "disagree": 0}, "on_each_pair's_order": {"agree": 1, "disagree": 0}, "mean_difference": -0.76, "mean_absolute_difference_as_percent_of_the_mean_size": 29.7, "mean_absolute_difference_in_changes_between_members_as_percent_of_their_mean_size": 95.2}}}]}